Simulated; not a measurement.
{"formula": "BeSnAs2", "space_group": "I-42d", "property": "shifts of the vibrations at Γ with pressure", "method": {"name": "harmonic modes at Γ, from force constants by perturbation theory in r²SCAN, in cells with 2% less and more volume, with the shape and atoms relaxed", "program": "The DFT code, with our own scripts for the modes and their slopes", "known_error": "In our tests on 14 insulators without moments, half of 62 measured slopes, all under 10 cm⁻¹ per GPa, were met within 0.4, and nine in ten within 1.1."}, "notes": ["A Grüneisen parameter is −d ln ν/d ln V, and a slope is that times the frequency over the bulk modulus, both at zero pressure and 0 K.", "In our tests, two codes' Grüneisen parameters differed by up to 0.15 for lines above 170 cm⁻¹, and mostly by up to 0.4 for those from 90 to 150, and none under 90 was compared. For a line near 90 cm⁻¹ that pressure softens fast, they were −5.9 and −4.4.", "Polar modes are taken at their transverse frequencies.", "The values leave out spin–orbit coupling.", "The remaining notes are on the crystal's structure and ground state.", "With spin–orbit coupling a gap in r²SCAN is usually too narrow, so it needn't be nearer the real one than the gap without."], "values": {"highest_mode_slope_cm-1_per_GPa": 12.9, "highest_mode_gruneisen_parameter": 1.69, "least_gruneisen_parameter_of_modes_from_50_cm-1": -0.7, "modes": [{"frequency_cm-1": 84, "symmetry": "E", "allowed_in": "Raman and infrared", "gruneisen_parameter": -0.7, "slope_cm-1_per_GPa": -0.9, "kinetic_energy_and_motion": "Sn 58%, As 41%"}, {"frequency_cm-1": 113, "symmetry": "B1", "allowed_in": "Raman", "gruneisen_parameter": 0.1, "slope_cm-1_per_GPa": 0.1, "kinetic_energy_and_motion": "Sn 64%, As 34%"}, {"frequency_cm-1": 121, "symmetry": "B2", "allowed_in": "Raman and infrared", "gruneisen_parameter": 0.0, "slope_cm-1_per_GPa": 0.1, "kinetic_energy_and_motion": "As 63%, Sn 30%"}, {"frequency_cm-1": 138, "symmetry": "E", "allowed_in": "Raman and infrared", "gruneisen_parameter": 0.1, "slope_cm-1_per_GPa": 0.2, "kinetic_energy_and_motion": "As 81%"}, {"frequency_cm-1": 186, "symmetry": "A2", "allowed_in": "neither Raman nor infrared", "gruneisen_parameter": 1.19, "slope_cm-1_per_GPa": 3.3, "kinetic_energy_and_motion": "As 100%"}, {"frequency_cm-1": 188, "symmetry": "A1", "allowed_in": "Raman", "gruneisen_parameter": 1.12, "slope_cm-1_per_GPa": 3.1, "kinetic_energy_and_motion": "As 100%"}, {"frequency_cm-1": 211, "symmetry": "A2", "allowed_in": "neither Raman nor infrared", "gruneisen_parameter": 1.11, "slope_cm-1_per_GPa": 3.4, "kinetic_energy_and_motion": "As 100%"}, {"frequency_cm-1": 223, "symmetry": "E", "allowed_in": "Raman and infrared", "gruneisen_parameter": 1.11, "slope_cm-1_per_GPa": 3.6, "kinetic_energy_and_motion": "As 53%, Sn 45%"}, {"frequency_cm-1": 228, "symmetry": "B1", "allowed_in": "Raman", "gruneisen_parameter": 1.11, "slope_cm-1_per_GPa": 3.7, "kinetic_energy_and_motion": "As 64%, Sn 35%"}, {"frequency_cm-1": 229, "symmetry": "E", "allowed_in": "Raman and infrared", "gruneisen_parameter": 1.13, "slope_cm-1_per_GPa": 3.8, "kinetic_energy_and_motion": "As 59%, Sn 41%"}, {"frequency_cm-1": 232, "symmetry": "B2", "allowed_in": "Raman and infrared", "gruneisen_parameter": 1.04, "slope_cm-1_per_GPa": 3.5, "kinetic_energy_and_motion": "As 72%, Sn 28%"}, {"frequency_cm-1": 445, "symmetry": "E", "allowed_in": "Raman and infrared", "gruneisen_parameter": 1.8, "slope_cm-1_per_GPa": 11.8, "kinetic_energy_and_motion": "Be 96%; stretches Be–As"}, {"frequency_cm-1": 483, "symmetry": "E", "allowed_in": "Raman and infrared", "gruneisen_parameter": 1.56, "slope_cm-1_per_GPa": 11.1, "kinetic_energy_and_motion": "Be 92%; stretches Be–As"}, {"frequency_cm-1": 512, "symmetry": "B2", "allowed_in": "Raman and infrared", "gruneisen_parameter": 1.78, "slope_cm-1_per_GPa": 13.4, "kinetic_energy_and_motion": "Be 89%; stretches Be–As"}, {"frequency_cm-1": 516, "symmetry": "B1", "allowed_in": "Raman", "gruneisen_parameter": 1.69, "slope_cm-1_per_GPa": 12.9, "kinetic_energy_and_motion": "Be 97%; stretches Be–As"}], "bulk_modulus_GPa": 68, "percent_change_of_axes_for_1_percent_of_volume": {"a": 0.33, "c": 0.33}}, "structure": {"cell": {"a": 5.613, "c": 11.295}, "sites": [["Be", "4a", 0, 0, 0], ["Sn", "4b", 0, 0, 0.5], ["As", "8d", 0.1974, 0.25, 0.125]], "relaxed_in": "r²SCAN", "starting_structure": "a calculated one from the Materials Project"}, "ground_state": {"method": "r²SCAN", "program": "dft", "energy_above_hull_meV_per_atom": 0, "magnetic_order": "none"}, "notes_on_the_results": {"notes": ["A separate calculation of its harmonic spectrum, by frozen waves, found no imaginary mode at its own wavevectors.", "The remaining notes are on the crystal's structure and ground state.", "At its size, the gap in r²SCAN is typically 20 to 40% too narrow, by our tests, and can be under half the real one."]}, "run_times": {"this_property": ["r²SCAN relaxation in a fixed cell, 5 runs (8 atoms, 200 k-points): from 14 s (1 step) to 25 s (2 steps) on 4 vCPUs (AMD EPYC), summing to 1.7 min.", "r²SCAN DFPT Γ-point phonons with their ground state, 3 runs (8 atoms, 147 k-points): 20 to 24 s each on 16 vCPUs (AMD EPYC), summing to 67 s.", "Together these used 25 vCPU-minutes."]}}